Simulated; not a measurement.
{"formula": "SrBiGaO5", "space_group": "C2/c", "property": "quasiparticle band gap", "method": {"name": "G₀W₀ from r²SCAN, without phonons or spin–orbit coupling, but for the values that name the coupling", "program": "dft", "known_error": "In our tests on nine simple compounds of Tl, Pb or Bi, G₀W₀ from r²SCAN was 0.3 eV too wide on average with spin–orbit coupling."}, "notes": ["For the gap with spin–orbit coupling, each band edge is moved as the coupling moves it in r²SCAN.", "Excitons absorb light below this gap: by some tens of meV in a covalent semiconductor, by up to several tenths of an eV in an oxide, and by 1 to 4 eV where molecular ions or separate groups, such as NO₂⁻ or VO₄³⁻, hold them.", "The DFT code gives the quasiparticle levels, and our own scripts extrapolate them in plane waves and k-points and interpolate them onto a denser mesh of k-points.", "Coordinates of k are in the reciprocal axes of the conventional cell."], "structure": {"cell": {"a": 7.015, "b": 9.51, "c": 7.6, "beta": 114.2}, "sites": [["Sr", "4e", 0, 0.3388, 0.25], ["Bi", "4a", 0, 0, 0], ["Ga", "4e", 0, 0.6887, 0.25], ["O", "4e", 0, 0.083, 0.25], ["O", "8f", 0.1067, 0.2041, 0.6089], ["O", "8f", 0.1869, 0.4383, 0.9207]], "relaxed_in": "r²SCAN", "starting_structure": "a calculated one from the Alexandria database"}, "values": {"band_gap_eV": 2.81, "gap_type": "indirect", "valence_top_at": "zone-boundary point k = (0.5, 0.5, 0)", "conduction_bottom_at": "Γ", "least_direct_gap_eV": 2.94, "least_direct_gap_at": "Γ", "numerical_error_eV": 0.06, "quasiparticle_weight_at_valence_top": 0.72, "quasiparticle_weight_at_conduction_bottom": 0.78, "gap_between_the_same_states_in_r²SCAN_eV": 1.64, "gap_between_the_same_states_with_bare_exchange_eV": 9.3, "band_gap_with_spin_orbit_eV": 2.84, "least_direct_gap_with_spin_orbit_eV": 2.97}, "ground_state": {"method": "r²SCAN", "program": "dft", "energy_above_hull_meV_per_atom": 10, "band_gap_eV": 1.62, "band_gap_with_spin_orbit_eV": 1.65, "magnetic_order": "none"}, "notes_on_the_results": {"notes": ["In r²SCAN the valence-band top lies elsewhere, at Γ. G₀W₀ puts the band there 0.13 eV below its own top.", "On 27 k-points, with the screening and the empty bands cut off at 100 eV, G₀W₀'s gap is an unconverged 2.73 eV. Extrapolating the mesh, from 16 and 27 points, changes that by −0.02 eV. Extrapolating the basis, by runs with harder PAW files and cutoffs of up to 260 eV on a coarser mesh, and by a remainder that is fitted to higher cutoffs in small cells, changes it by +0.11 eV. The numerical error is about ±0.06 eV, mostly from the basis."]}, "run_times": {"this_property": ["G₀W₀@r²SCAN quasiparticle energies with their ground state, 4 runs (16 atoms): from 14 s (4 k-points, 593 bands, 100 eV screening cutoff) to 58 s (4 k-points, 1,197 bands, 165 eV screening cutoff) on 4 vCPUs (Intel Xeon), summing to 2.5 min.", "G₀W₀@r²SCAN quasiparticle energies with their ground state, 2 runs (16 atoms): 10 s (3×3×3 k-mesh, 593 bands, 100 eV screening cutoff) and 85 s (4 k-points, 2,285 bands, 260 eV screening cutoff) on 16 vCPUs.", "r²SCAN single point with band energies (16 atoms, 45 k-points, bands at 12 k-points): 15 s on 4 vCPUs (Intel Xeon).", "r²SCAN+SOC single point with band energies (16 atoms, 45 k-points, with a search for the band edges over many further k-points): 11 s on 16 vCPUs (AMD EPYC).", "Together these used 39 vCPU-minutes."]}}